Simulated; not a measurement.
{"formula": "YOF", "space_group": "Pnma", "property": "point defect", "of": {"defect": "O on F's site"}, "method": {"name": "DD-RSH-CAM supercell at one k-point, with the atoms held where r²SCAN left them after a search in PBEsol, and corrected for its size", "program": "VASP 6.6.1, with our DFT code for the band gap and the permittivities, and pydefect 0.10.1 for the correction"}, "notes": ["Charges from +1 to −1 were calculated, in a supercell of 96 atoms whose images lie 11.0 Å apart. There, at one mean-value k-point, away from Γ, VASP relaxed ten defect structures with PBEsol, and then, with r²SCAN, the best at each charge that the defect held. A relaxation stops, often at its first step in the second functional, once it is predicted to gain under 4 meV more in the first or 8 meV in the second, and that gain is counted. One that runs out of steps may have up to 50 meV left. The size correction (after Kumagai and Oba) uses a static permittivity of 8.4 to 13.8 by axis.", "Only the nearest neighbours are listed, so longer bonds may be left out.", "In our tests on nine oxides of Zn, Cd or main-group metals, DD-RSH-CAM's gap was always wider than the measured one, by 0.7 eV on average. So this gap may be too wide, and levels may lie nearer one edge or both than is given.", "The remaining notes are on the crystal's structure and ground state.", "The gap in r²SCAN is typically 20 to 30% too narrow, by our tests."], "caution": "Some of these results are doubtful; see the notes after them.", "structure": {"cell": {"a": 10.961, "b": 3.697, "c": 4.064}, "sites": [["Y", "4c", 0.1014, 0.25, 0.2467], ["O", "4c", 0.0165, 0.25, 0.7449], ["F", "4c", 0.2736, 0.25, 0.5884]], "relaxed_in": "r²SCAN", "starting_structure": "a calculated one from the Alexandria database"}, "values": {"host_band_gap_eV": 8.51, "stable_charges": [0, -1], "transition_levels": [{"charges": "0/-1", "above_valence_band_eV": 3.04, "below_conduction_band_eV": 5.47}]}, "ground_state": {"method": "r²SCAN", "program": "our DFT code", "energy_above_hull_meV_per_atom": 19, "magnetic_order": "none"}, "notes_on_the_results": {"notes": ["VASP then ran DD-RSH-CAM on three of the defect's structures and on the perfect cell, with the atoms held. Those are the states that were stable in r²SCAN or might become so, and the hybrid hasn't tested any other charge. The valence-band top is the perfect cell's highest level, moved by r²SCAN's step from its k-point to the true top, and the gap of 8.5 eV is DD-RSH-CAM's by our DFT code. DD-RSH-CAM's share of exact exchange falls from 100% at short range to 32% at long range, which is the inverse of the crystal's electronic permittivity, and is half way between at 0.3 Å.", "As the Fermi level rises through the gap, the defect's charge goes from 0 to −1. (0/−1) lies 3.04 eV above the valence-band top and 5.47 eV below the conduction-band bottom. No positive state was found to be stable in the gap (though the crossing (+1/0) lies only 0.02 eV inside the valence band).", "Counting from the valence-band top, the study from r²SCAN's energies, in HSE06's gap of 6.7 eV, has (0/−1) at 1.31 eV. That puts (0/−1) 5.35 eV below HSE06's conduction-band bottom.", "At a charge of −1, it has 3 Y at 2.25 Å, 4 F at 2.82 to 2.94 Å and 1 O at 2.83 Å, where F had 3 Y at 2.34 to 2.39 Å, 1 O at 2.75 Å and 4 F at 2.80 Å. At a charge of 0, with one unpaired electron and 86% of the atoms' spin on one O, it has 3 Y at 2.36 to 2.41 Å, 2 O at 2.72 to 2.77 Å and 4 F at 2.81 to 2.87 Å, where F had 3 Y at 2.34 to 2.39 Å, 2 O at 2.75 to 2.89 Å and 4 F at 2.80 Å.", "At a charge of +1, DD-RSH-CAM leaves a force of 1.4 eV/Å, net of any in the perfect cell, on an atom of a localised state that misses being stable by 0.02 eV, so that state might gain up to some tenths of an eV by relaxing.", "The remaining notes are on the crystal's structure and ground state.", "The crystal lies 19 meV per atom above another structure of this formula, a measured one (COD 2106385) in space group R-3m."], "on_the_method": {"known_error": "This sort of defect wasn't checked systematically, but donors' levels deeper than 0.1 eV were 0.4 eV from measured ones on average, and anion vacancies' 0.2 eV."}}, "run_times": {"this_property": ["Our DFT code, r²SCAN DFPT permittivity and Born charges with their ground state (12 atoms, 60 k-points, further k-points of its own for the field's response): 8 s on 16 vCPUs (AMD EPYC).", "Our DFT code, RPA@r²SCAN dielectric matrix at one q-point with its ground state (12 atoms, 4 k-points, 687 empty bands, 150 eV screening cutoff): 11 s on 16 vCPUs (Intel Xeon).", "Our DFT code, DD-RSH-CAM single point (12 atoms, 36 k-points): 19 s on 16 vCPUs (Intel Xeon).", "Our DFT code, r²SCAN single point (12 atoms, 60 k-points): 7 s on 4 vCPUs (AMD EPYC).", "Our DFT code, HSE06 single point (12 atoms, 36 k-points): 25 s on 16 vCPUs (AMD EPYC).", "Our DFT code, r²SCAN single point with band energies (12 atoms, 120 k-points, bands at 4 k-points): 13 s on 4 vCPUs (AMD EPYC).", "Our DFT code, r²SCAN DFPT Γ-point phonons, permittivity and Born charges with their ground state (12 atoms, 60 k-points, further k-points of its own for the field's response): 19 s on 16 vCPUs (AMD EPYC).", "pydefect, finite-size charge corrections, 11 runs: 2 to 3 s each on 4 vCPUs, summing to 24 s.", "Its runs, timed or not, include those on the perfect crystal, and the semilocal search for the defect's structures."]}}